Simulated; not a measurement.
{"formula": "Rh3SBr7", "space_group": "P3m1", "property": "Bader charges", "method": {"name": "r²SCAN+rVV10, with Bader's analysis of the density", "program": "our DFT code", "known_error": "In our tests on over 100 crystals, our DFT code's and VASP's mean charges of an element differed by 0.01 e in the median, and by about 0.3 e at most, in perchlorates, where our DFT code's match a calculation with all the electrons."}, "notes": ["Sites are numbered by element in the order of the structure's list, and are given only where an element's atoms differ by 0.05 e or more.", "A Bader charge is not an oxidation state: in a salt it's usually smaller, and in an alloy it also counts how the atoms share the space.", "Our own script averages the atoms' charges, and gives any maximum of the density on a bond between two like atoms of a non-metal or metalloid to those atoms.", "The remaining notes are on the crystal's structure and ground state.", "In our tests on compounds of Rh, Ir, Pd, Pt or Au with oxygen or a halogen, the gap in r²SCAN+rVV10 was typically 30 to 50% narrower than HSE06's, which may itself be too wide."], "values": {"mean_charges_e": {"Rh": 0.68, "S": -0.21, "Br": -0.26}, "charges_of_unlike_sites_e": {"Br1": -0.3, "Br2": -0.26, "Br3": -0.24}, "mean_basin_volumes_Å3": {"Rh": 14.6, "S": 22.1, "Br": 28.4}}, "structure": {"cell": {"a": 7.21, "c": 5.887}, "sites": [["Rh", "3d", 0.1613, 0.8387, 0], ["S", "1a", 0, 0, 0.1906], ["Br", "1b", "1/3", "2/3", 0.7544], ["Br", "3d", 0.497, 0.503, 0.2336], ["Br", "3d", 0.8382, 0.1618, 0.7535]], "relaxed_in": "r²SCAN+rVV10", "starting_structure": "a calculated one, made by putting other elements into a structure from the Materials Project or the Crystallography Open Database and relaxing it with the learned potential PET-OMat"}, "ground_state": {"method": "r²SCAN+rVV10", "program": "our DFT code", "energy_above_hull_meV_per_atom": 25, "magnetic_order": "none"}, "run_times": {"this_property": ["Our DFT code, r²SCAN+rVV10 single point with Bader charges (11 atoms, 175 k-points): 44 s on 4 vCPUs (Intel Xeon)."]}}